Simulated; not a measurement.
{"formula": "La2ScNi3Ge4", "space_group": "P-4m2", "property": "electric field gradients and quadrupole couplings", "method": {"name": "r²SCAN", "program": "our DFT code", "known_error": "In our tests on 74 crystals, 83 quadrupole couplings of various elements lay typically 10% from the measured ones, and within 25% four times in five, though small ones can be far off."}, "notes": ["The gradients are for atoms at rest. Vzz is the tensor's principal value of largest size. A coupling is the size of eQVzz/h, for the isotope's tabulated quadrupole moment Q (Stone, IAEA, INDC(NDS)-0833, 2021). A site's number counts its element's sites in the structure's order."], "caution": "Some of these results are doubtful; see the notes after them.", "values": {"sites": {"La": {"Vzz_1e21_V_per_m2": 5.99, "asymmetry": 0.53, "isotope": "139La", "quadrupole_coupling_size_MHz": 29.8, "highest_NQR_line_MHz": 6.2}, "Sc": {"Vzz_1e21_V_per_m2": -0.55, "asymmetry": 0.0, "Vzz_axis": "along c", "isotope": "45Sc", "quadrupole_coupling_size_MHz": 2.95, "highest_NQR_line_MHz": 0.632}, "Ni1": {"Vzz_1e21_V_per_m2": 0.39, "asymmetry": 0.0, "isotope": "61Ni", "quadrupole_coupling_size_MHz": 1.54, "highest_NQR_line_MHz": 0.768}, "Ni2": {"Vzz_1e21_V_per_m2": -3.09, "asymmetry": 0.03, "isotope": "61Ni", "quadrupole_coupling_size_MHz": 12.1, "highest_NQR_line_MHz": 6.06}, "Ge1": {"Vzz_1e21_V_per_m2": -10.5, "asymmetry": 0.0, "isotope": "73Ge", "quadrupole_coupling_size_MHz": 49.7, "highest_NQR_line_MHz": 8.29}, "Ge2": {"Vzz_1e21_V_per_m2": -11.0, "asymmetry": 0.0, "isotope": "73Ge", "quadrupole_coupling_size_MHz": 52.1, "highest_NQR_line_MHz": 8.68}, "Ge3": {"Vzz_1e21_V_per_m2": -9.5, "asymmetry": 0.65, "isotope": "73Ge", "quadrupole_coupling_size_MHz": 45.0, "highest_NQR_line_MHz": 7.24}}}, "structure": {"cell": {"a": 4.194, "c": 10.58}, "sites": [["La", "2g", 0, 0.5, 0.269], ["Sc", "1a", 0, 0, 0], ["Ni", "1b", 0.5, 0.5, 0], ["Ni", "2g", 0, 0.5, 0.6119], ["Ge", "1c", 0.5, 0.5, 0.5], ["Ge", "1d", 0, 0, 0.5], ["Ge", "2g", 0, 0.5, 0.8435]], "relaxed_in": "r²SCAN", "starting_structure": "a calculated one from the Alexandria database"}, "ground_state": {"method": "r²SCAN", "program": "our DFT code", "energy_above_hull_meV_per_atom": 87, "magnetic_order": "none"}, "notes_on_the_results": {"notes": ["The gradient at Ni1 and Ni2 is less sure than the known error says. In our repeats of gradients over 0.3 × 10²¹ V/m² that passed our other checks, our DFT code's and VASP's sizes differed by over a quarter at 17 of 48 sites of Ni and 12 of 44 of Ir, against 4% of all others.", "At La, Ni1, Ni2, Ge1, Ge2 and Ge3, a coarser mesh of k-points may change the gradient by up to a quarter, or by 0.04 × 10²¹ V/m² where it is small."]}, "run_times": {"this_property": ["Our DFT code, r²SCAN single point with electric field gradients (10 atoms, 2,250 k-points): 46 s on 16 vCPUs (AMD EPYC).", "Our DFT code, r²SCAN single point with electric field gradients (10 atoms, 968 k-points): 96 s on 4 vCPUs (Intel Xeon).", "Together these used 19 vCPU-minutes."]}}